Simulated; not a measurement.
{"formula": "Sr2Bi2Se5", "space_group": "P-3m1", "property": "lattice thermal conductivity", "of": {"temperature_K": 600}, "method": {"name": "the phonons' Boltzmann equation with three-phonon, four-phonon and isotope scattering, and wave-like tunnelling between branches, on forces from r²SCAN+rVV10", "program": "The DFT code, phono3py 4.13 and FourPhonon 1.3, with our own scripts for the force constants", "known_error": "Our test against measurement left out runs that failed such a check."}, "notes": ["The crystal is taken as perfectly ordered, and any mixing of its elements on one kind of site, as in a solid solution, would usually lower the conductivity, and greatly if their masses differ widely.", "An element's sites are numbered in the order in which the structure lists them.", "Wavevectors q are in the reciprocal axes of the conventional cell.", "The vibrations are calculated without spin–orbit coupling, which can shift them with such heavy atoms.", "The remaining notes are on the crystal's structure and ground state.", "The ground state's two gaps alone don't show whether spin–orbit coupling has inverted the bands.", "Without spin–orbit coupling, the gap in r²SCAN+rVV10 of a compound of Pb, Bi or Po can be far wider than the real one, as it is in PbTe and Bi₂Te₃.", "With spin–orbit coupling a gap in r²SCAN+rVV10 is usually too narrow, unless the bands are inverted, so it needn't be nearer the real one than the gap without."], "caution": "Some of these results are doubtful; see the notes after them.", "values": {"conductivity_W_per_m_K": null}, "structure": {"cell": {"a": 4.27, "c": 16.909}, "sites": [["Sr", "2d", "1/3", "2/3", 0.1094], ["Bi", "2c", 0, 0, 0.3316], ["Se", "1a", 0, 0, 0], ["Se", "2d", "1/3", "2/3", 0.4189], ["Se", "2d", "1/3", "2/3", 0.7819]], "relaxed_in": "r²SCAN+rVV10", "starting_structure": "a calculated one, made by putting other elements into a structure from the Materials Project or the Crystallography Open Database and relaxing it with the learned potential PET-OMat"}, "ground_state": {"method": "r²SCAN+rVV10", "program": "dft", "energy_above_hull_meV_per_atom": 36, "magnetic_order": "none"}, "notes_on_the_results": {"notes": ["The conductivity isn't settled, since much of the heat would pass by tunnelling between modes, which this method overestimates in a crystal of weakly bound layers, chains or molecules.", "The solution itself came to 1.06 W/(m K), as a mean over directions. That and the figures below may be far off, and count as no values. The force constants were fitted to the forces in 100 randomly displaced supercells, with Born charges found by perturbation theory with r²SCAN.", "By direction, the solution came to 1.35 W/(m K) in the plane of a and b, and 0.48 along c. The lowest isn't settled, since much of it is tunnelling between modes, which this method overestimates across weakly bound layers or chains.", "The heat capacity is 1.39 MJ/(m³ K). In displacements as large as classical thermal motion's, the cubic forces are 28% of the harmonic ones. The strongest bonds set that figure, which says little of a loosely held atom. Over all the modes, most of which carry little heat, the phonons' widths are on average 5.2% of their frequencies. Four-phonon collisions make 14% of the scattering of those that carry the heat.", "Half of the heat is carried by phonons below 38 cm⁻¹, and nine tenths below 119, in a spectrum that reaches 212. Half is carried by free paths of over 7.0 nm, in modes that hold 1.9% of the heat capacity. Half is carried by phonons that are faster than 1.5 km/s, and half by those that live longer than 4.7 ps. These medians follow whichever modes still carry the heat, so more scattering can raise them.", "By frequency, in steps of 20 cm⁻¹ from zero, the shares of the heat are 23, 29, 20, 11, 4, 3, 5 and 3%, with 3% above 160. By branch, counted from the lowest at each wavevector, the first 6 carry 21, 15, 17, 8, 8 and 7%, and the other 21 together 25%.", "These are the 8 modes with the largest shares of the heat on this mesh of 1,125 wavevectors, each with its number of equivalent wavevectors, its frequency, speed and lifetime, and their joint share: branch 3 at q = (1/15, 0, 0), ×6, 22 cm⁻¹, 3.6 km/s, 14 ps, 3.6%; branch 2 at q = (0, 1/15, 1/5), ×6, 12 cm⁻¹, 1.7 km/s, 71 ps, 3.4%; branch 3 at q = (1/15, 0, 1/5), ×6, 23 cm⁻¹, 3.0 km/s, 20 ps, 3.0%; branch 1 at q = (1/15, 0, 0), ×6, 11 cm⁻¹, 2.2 km/s, 26 ps, 2.6%; branch 3 at q = (0, 0, 1/5), ×2, 11 cm⁻¹, 2.6 km/s, 78 ps, 2.4%; branch 2 at q = (1/15, 0, 0), ×6, 13 cm⁻¹, 2.2 km/s, 24 ps, 2.4%; branch 1 at q = (0, 1/15, 1/5), ×6, 10 cm⁻¹, 1.3 km/s, 73 ps, 2.3%; branch 1 at q = (1/15, 1/15, 1/5), ×12, 18 cm⁻¹, 1.8 km/s, 21 ps, 1.8%. The modes nearest Γ also stand for the longer waves that the mesh misses, so their shares, and those of the lowest frequencies, depend on the mesh.", "It would be 14% higher without four-phonon scattering, the same with one isotope of each element, and 2% lower by relaxation times, which treat every collision as resisting the flow. Tunnelling between modes gives 24% of it, or 0.25 W/(m K), which is left out of the shares of the heat above. Our own correction for the longest sound waves, which phono3py's mesh samples poorly, gives 7% of the conductivity. In grains of 100 nm, whose walls scatter every phonon, it is 0.92 W/(m K), or 87% as much. That includes 0.25 W/(m K) of tunnelling, which was calculated again with the walls' scattering added to the modes' widths. Of the heat in those grains, tunnelling aside, half is carried below 45 cm⁻¹ and nine tenths below 127, and the lowest three branches carry 45%. Tunnelling isn't calculated again for the mean values without four-phonon scattering and with one isotope of each element, but is held at 0.25 W/(m K).", "By the fitted force constants, the lowest optical mode at Γ is 25 cm⁻¹, moving the atoms mostly perpendicular to c, with 78% of its kinetic energy on Bi and 21% on Se (16% on Se2); and the lowest mode of the waves that double the cell, at A, is 15 cm⁻¹, moving the atoms mostly perpendicular to c, with 47% of its kinetic energy on Bi, 36% on Se (15% on Se3 and 13% on Se2) and 18% on Sr. Under 40 cm⁻¹ the fit can be off by tens of cm⁻¹, and can hide a weak instability. A mode can be low because its atoms are heavy, so these shares needn't show which atom is held most loosely.", "At 600 K its phonons are strongly damped. Heat then also shifts their frequencies, which is left out, and can change the value by a third or more.", "A separate calculation of its harmonic spectrum, by frozen waves, found no imaginary mode at its own wavevectors."]}, "run_times": {"this_property": ["Drawing of randomly displaced supercells: 1 s on 4 vCPUs (AMD EPYC).", "r²SCAN+rVV10 single point, 86 runs: from 6 s (27 atoms, 9 k-points) to 48 s (45 atoms, 24 k-points) on 16 vCPUs (AMD EPYC), summing to 19 min.", "r²SCAN+rVV10 single point, 18 runs: from 16 s to 27 s (both of those: 27 atoms, 8 k-points) on 4 vCPUs (AMD EPYC), summing to 6.6 min.", "r²SCAN DFPT permittivity and Born charges with their ground state (9 atoms, 144 k-points, further k-points of its own for the field's response): 67 s on 4 vCPUs (AMD EPYC 9R45).", "phono3py and FourPhonon, phonon Boltzmann transport with three-phonon scattering and randomly sampled four-phonon processes, after a fit of force constants to given forces (9 atoms, 1,125 three-phonon q-points): 5.7 min on 16 vCPUs (AMD EPYC).", "Together these used 7.1 vCPU-hours."]}}